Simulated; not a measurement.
{"formula": "LaTiTa3O11", "space_group": "C2", "property": "spin–orbit splittings at the band edges", "method": {"name": "r²SCAN with spin–orbit coupling", "program": "dft", "known_error": "In our tests on 11 semiconductors with no atom heavier than tellurium, r²SCAN's split-off energies were typically 5% under the measured ones (in Carrier and Wei, arXiv:cond-mat/0403409), while its gaps are usually too narrow, and its spin splittings have had only one test against measurement (Sakano et al., arXiv:1205.3005)."}, "notes": ["The bands, and so the gap, were made self-consistent with spin–orbit coupling, with no atom moved.", "Coordinates of k are in the reciprocal axes of the conventional cell.", "The remaining notes are on the crystal's structure and ground state.", "In a wide-gap oxide of Ti, V, Nb, Ta, Mo or W, the gap in r²SCAN is typically 0 to 15% below the measured edge of absorption, by our tests."], "structure": {"cell": {"a": 6.113, "b": 10.95, "c": 12.292, "beta": 90.24}, "sites": [["La", "2a", 0, 0, 0], ["La", "2b", 0, 0.3336, 0.5], ["Ti", "4c", 0.168, 0.4944, 0.2512], ["Ta", "2a", 0, 0.3356, 0], ["Ta", "2b", 0, 0.0024, 0.5], ["Ta", "4c", 0.1335, 0.1627, 0.2487], ["Ta", "4c", 0.1771, 0.8409, 0.2504], ["O", "4c", 0.0028, 0.9938, 0.7867], ["O", "4c", 0.0077, 0.3313, 0.2864], ["O", "4c", 0.1018, 0.1928, 0.0924], ["O", "4c", 0.1062, 0.1368, 0.4085], ["O", "4c", 0.1079, 0.7721, 0.7478], ["O", "4c", 0.1242, 0.5394, 0.7517], ["O", "4c", 0.1543, 0.4483, 0.0948], ["O", "4c", 0.1591, 0.8822, 0.4068], ["O", "4c", 0.2319, 0.1641, 0.7497], ["O", "4c", 0.2369, 0.8477, 0.0924], ["O", "4c", 0.2414, 0.4818, 0.4049]], "relaxed_in": "r²SCAN", "starting_structure": "a guess, made by putting other elements into another crystal's structure, and relaxing or resizing it with learned potentials"}, "values": {"r²SCAN_gap_without_the_coupling_eV": 3.4, "r²SCAN_gap_with_the_coupling_eV": 3.32, "valence_top_at": "zone-boundary point k = (0, 0, 0.5)", "conduction_bottom_at": "near k = (0.22, 1, −0.17)", "valence_spin_splitting_meV": 0, "valence_spin_splitting_coefficient_α_eV_Å": 0.06, "conduction_spin_splitting_meV": 64}, "ground_state": {"method": "r²SCAN", "program": "dft", "energy_above_hull_meV_per_atom": 0, "magnetic_order": "none"}, "notes_on_the_results": {"notes": ["Without the coupling, neither edge is a threefold level that lies clear of the other bands, so no split-off energy is given.", "Spins at the valence edge: the band's two branches lie within 1 meV of each other. Near the zone-boundary point k = (0, 0, 0.5) they part by 2αk, with a linear coefficient α of 0.06 eV Å along [2 0 1] and next to nothing across it. The spins keep mostly to one axis, roughly along [0 0 1]. Their component along it makes up 98% of their squared length, with each direction of k weighted by its splitting squared. But the spin–orbit field that splits the branches keeps less to one axis than the spins do, since they follow it more fully along some axes than along others. The field's share, which is the largest α² over the sum of α² along α's three principal axes, is 90%, and counts as the overall share. Rashba's pattern makes up 24% of the spins' squared length, with the same weights.", "Spins at the conduction edge: the band's two branches lie 64 meV apart, with their spins along [2 0 3]. The edge is a valley away from the k-points at which time reversal makes them meet, so it has no linear coefficient. Of such points the band comes nearest to the edge at the zone-boundary point k = (0, 1, 0), 47 meV higher, near which its branches part by 2αk, with α of 0.26 eV Å roughly along [3 0 −2], 0.12 along [3 0 1], and next to nothing at right angles to both."]}, "run_times": {"this_property": ["r²SCAN+SOC single point with band energies (32 atoms, 24 k-points, with a search for the band edges over many further k-points): 2.4 min on 16 vCPUs (AMD EPYC)."]}}